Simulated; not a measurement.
{"formula": "Rb3K2AuBi2", "space_group": "R-3m", "property": "electric field gradients and quadrupole couplings", "method": {"name": "r²SCAN+rVV10", "program": "dft", "known_error": "These runs use's own PAW data, which differ from the ground state's."}, "notes": ["Spin–orbit coupling is left out, which can move the gradients at and beside Au and Bi. In our tests it moved some heavy elements' by next to nothing, and Bi's in Bi₂Se₃ by over half.", "The remaining notes are on the crystal's structure and ground state.", "The ground state's two gaps alone don't show whether spin–orbit coupling has inverted the bands.", "Without spin–orbit coupling, the gap in r²SCAN+rVV10 of a compound of Pb, Bi or Po can be far wider than the real one, as it is in PbTe and Bi₂Te₃.", "With spin–orbit coupling a gap in r²SCAN+rVV10 is usually too narrow, unless the bands are inverted, so it needn't be nearer the real one than the gap without."], "values": {"sites": {"Rb1": {"Vzz_1e21_V_per_m2": 0.35, "asymmetry": 0.0, "isotope": "87Rb", "quadrupole_coupling_size_MHz": 1.13, "highest_NQR_line_MHz": 0.564}, "Rb2": {"Vzz_1e21_V_per_m2": 4.33, "asymmetry": 0.0, "isotope": "87Rb", "quadrupole_coupling_size_MHz": 14.0, "highest_NQR_line_MHz": 6.99}, "K": {"Vzz_1e21_V_per_m2": 1.54, "asymmetry": 0.0, "isotope": "39K", "quadrupole_coupling_size_MHz": 2.25, "highest_NQR_line_MHz": 1.13}, "Au": {"Vzz_1e21_V_per_m2": -45.1, "asymmetry": 0.0, "isotope": "197Au", "quadrupole_coupling_size_MHz": 596, "highest_NQR_line_MHz": 298}, "Bi": {"Vzz_1e21_V_per_m2": 33.2, "asymmetry": 0.0, "Vzz_axis": "along c (towards a neighbouring Au)", "isotope": "209Bi", "quadrupole_coupling_size_MHz": 339, "highest_NQR_line_MHz": 56.5}}}, "structure": {"cell": {"a": 6.095, "c": 29.401}, "sites": [["Rb", "3a", 0, 0, 0], ["Rb", "6c", 0, 0, 0.1366], ["K", "6c", 0, 0, 0.2835], ["Au", "3b", 0, 0, 0.5], ["Bi", "6c", 0, 0, 0.407]], "relaxed_in": "r²SCAN+rVV10", "starting_structure": "a guess, made by putting other elements into another crystal's structure, and relaxing or resizing it with learned potentials"}, "ground_state": {"method": "r²SCAN+rVV10", "program": "dft", "energy_above_hull_meV_per_atom": 0, "magnetic_order": "none"}, "notes_on_the_results": {"notes": ["The gradients are for atoms at rest. Vzz is the tensor's principal value of largest size. A coupling is the size of eQVzz/h, for the isotope's tabulated quadrupole moment Q (Stone, IAEA, INDC(NDS)-0833, 2021, and for Bi arXiv:2503.19488). A site's number counts its element's sites in the structure's order.", "By Löwdin's projections in the DFT code, Bi's p orbital along the axis of Vzz holds 1.35 electrons, and the two across it 1.61 each on average. These counts move charge from anions to cations, so they compare only between sites with like neighbours, and to about 0.03 electron. In our tests such counts followed large changes of a gradient, but not always those of about 10%.", "The gradient at Au is less sure than the known error says. Those of linear gold(I) were 11 to 38% too small, and those of square-planar gold(III) up to 1.9 mm/s off, most of all where the measured one is near zero."]}, "run_times": {"this_property": ["r²SCAN+rVV10 single point with electric field gradients (8 atoms, 108 k-points): 23 s on 4 vCPUs (Intel Xeon).", "r²SCAN+rVV10 single point (8 atoms, 108 k-points): 23 s on 4 vCPUs (Intel Xeon).", "Together these used 3.1 vCPU-minutes."]}}